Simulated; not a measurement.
{"formula": "Na3AlB4O9", "space_group": "P2_1/m", "property": "relaxed structure and formation energy", "method": {"name": "r²SCAN", "program": "dft", "known_error": "On oxides and halides in our tests, it missed measured formation enthalpies by 0.07 eV per atom and volumes by 1% on average. Its competing phases and elements may have used any of our builds. Put on one zero, their energies agreed within 0.13 meV per atom in nine of ten, but about one magnetic run in fifty ended in another state."}, "notes": ["A learned potential took the relaxation's first steps, and DFT finished it. No distortion of lower symmetry was looked for, except any that an order of spins or orbitals brings, so the crystal may be unstable against one.", "The hull is built from a list of measured and predicted phases of these elements, in the same method. Most of those were relaxed by a learned potential and then loosely by DFT, which in a few left the potential's cell as it was.", "A label such as Na1 counts that element's sites, in the structure's order.", "The formation energy is relative to bcc Na, fcc Al, α-rhombohedral B and O₂ molecules.", "Our list of phases has no other structure of this formula, so none was compared.", "The gap in r²SCAN is typically 20 to 30% too narrow, by our tests."], "structure": {"cell": {"a": 6.155, "b": 8.658, "c": 6.793, "beta": 99.34}, "sites": [["Na", "2e", 0.0726, 0.25, 0.007], ["Na", "4f", 0.2527, 0.5338, 0.3182], ["Al", "2e", 0.2857, 0.25, 0.6397], ["B", "2e", 0.4863, 0.25, 0.291], ["B", "2e", 0.6155, 0.25, 0.9766], ["B", "4f", 0.2532, 0.5431, 0.7775], ["O", "2e", 0.289, 0.25, 0.3824], ["O", "2e", 0.4294, 0.25, 0.0772], ["O", "2e", 0.5588, 0.25, 0.7643], ["O", "4f", 0.1393, 0.0909, 0.7202], ["O", "4f", 0.2384, 0.6097, 0.9583], ["O", "4f", 0.378, 0.6079, 0.6481]], "relaxed_in": "r²SCAN", "before_relaxation": {"source": "a guess, made by putting other elements into another crystal's structure, and relaxing or resizing it with learned potentials", "space_group": "P2_1/m", "cell": {"a": 6.158, "b": 8.63, "c": 6.794, "beta": 99.04}, "sites": [["Na", "2e", 0.0726, 0.25, 0.0067], ["Na", "4f", 0.2521, 0.535, 0.3198], ["Al", "2e", 0.2854, 0.25, 0.6406], ["B", "2e", 0.4863, 0.25, 0.2918], ["B", "2e", 0.6147, 0.25, 0.9767], ["B", "4f", 0.2528, 0.543, 0.7777], ["O", "2e", 0.2889, 0.25, 0.3838], ["O", "2e", 0.4291, 0.25, 0.0783], ["O", "2e", 0.5576, 0.25, 0.765], ["O", "4f", 0.1376, 0.0908, 0.7206], ["O", "4f", 0.239, 0.6096, 0.959], ["O", "4f", 0.3779, 0.6076, 0.6481]]}}, "values": {"formation_energy_eV_per_atom": -2.624, "energy_above_hull_meV_per_atom": 0, "cohesive_energy_eV_per_atom": 5.99, "band_gap_eV": 5.62, "gap_is_direct": true, "least_direct_gap_eV": 5.62, "density_g_per_cm3": 2.63, "volume_Å3_per_atom": 10.5, "magnetic_order": "none", "dimensions_of_bonding": 3, "is_polar": false, "nearest_neighbours_Å": {"B–O": 1.37, "Al–O": 1.75, "Na–O": 2.17}, "neighbours": {"Na1": "6 O at 2.17 to 2.68 Å", "Na2": "6 O at 2.32 to 2.56 Å [1 more O at 3.12 Å]", "Al": "4 O (1 at 1.75, 1 at 1.76 and 2 at 1.78 Å) [AlO₄ tetrahedron, angles 101 to 113°]", "B1 and B2": "4 O at 1.43 to 1.53 Å", "B3": "3 O (1 at 1.37 and 2 at 1.38 Å)", "O1": "1 B at 1.45 Å, 1 Al at 1.75 Å (B–O–Al 125°) and 3 Na (2 at 2.50 and 1 at 2.68 Å)", "O2": "2 B at 1.43 and 1.44 Å (114° apart) and 1 Na at 2.17 Å", "O3 and O4": "1 B at 1.38 to 1.43 Å, 1 Al at 1.76 to 1.78 Å (B–O–Al 119 to 123°) and 2 Na at 2.32 to 2.47 Å", "O5 and O6": "2 B at 1.37 to 1.53 Å (118 to 120° apart) and 2 Na at 2.31 to 2.56 Å"}, "shortest_distances_of_other_pairs_Å": {"Na–B": 2.79, "Na–Al": 3.0, "Na–Na": 3.31}, "lowest_mixture_of_other_formulas": [{"formula": "Na2B4O7", "space_group": "P-1", "share_of_atoms": 0.382, "formation_energy_eV_per_atom": -2.533, "structure_is_from": "the Materials Project"}, {"formula": "Na2Al2O(BO3)2", "space_group": "Cc", "share_of_atoms": 0.382, "formation_energy_eV_per_atom": -2.778, "structure_is_from": "the Materials Project"}, {"formula": "NaBO2", "space_group": "R-3c", "share_of_atoms": 0.235, "formation_energy_eV_per_atom": -2.435, "structure_is_from": "the Materials Project"}], "energy_above_that_mixture_meV_per_atom": -20}, "notes_on_the_results": {"notes": ["Through its 6 O, Na1 shares edges with 2 Na, 1 Al and 2 B, and corners with 2 Na (Na–O–Na 79°), 1 Al and 5 B. Through its 6 O, Na2 shares edges with 2 Na and 2 B, and corners with 3 Na (Na–O–Na 79 to 159°), 3 Al and 5 B. Through its 4 O, Al shares an edge with 1 Na, and corners with 7 Na and 4 B. Through its 4 O, B1 shares edges with 3 Na, and corners with 2 Na, 1 Al and 3 B (B–O–B 114 to 120°). Through its 4 O, B2 shares edges with 3 Na, and corners with 1 Na, 1 Al and 3 B (B–O–B 114 to 118°). Through its 3 O, B3 shares corners with 6 Na, 1 Al and 2 B (B–O–B 118 to 120°).", "The Na₂Al₂O(BO₃)₂ in the mixture lies 5 meV per atom below a measured form, which is in space group P-31c (COD 1100047).", "The relaxed crystal is itself among the listed phases, one built by analogy with a form of Na₃GaB₄O₉.", "No moments survive from a start with parallel spins.", "The band gap is direct, at Γ."]}, "run_times": {"relaxation_and_ground_state": ["The learned potential PET-MAD, first guess at the structure, which DFT may not use (34 atoms): 17 s on 4 vCPUs (AMD EPYC).", "r²SCAN single point, 2 runs (34 atoms): 6 s (108 k-points) and 9 s (36 k-points, spin-polarised) on 16 vCPUs (AMD EPYC).", "r²SCAN relaxation (34 atoms, 36 k-points, 5 steps): 6 s on 16 vCPUs (AMD EPYC).", "r²SCAN single point with band energies, 2 runs (34 atoms, 36 k-points): 6 s (bands at 5 k-points) and 14 s (bands at 88 k-points) on 16 vCPUs.", "Together these used 12 vCPU-minutes."]}}